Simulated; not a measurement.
{"formula": "RuRh2Al8", "space_group": "Immm", "property": "electric field gradients and quadrupole couplings", "method": {"name": "r²SCAN", "program": "dft", "known_error": "In our tests on 74 crystals, 83 quadrupole couplings of various elements lay typically 10% from the measured ones, and within 25% four times in five, though small ones can be far off."}, "notes": ["The gradients are for atoms at rest. Vzz is the tensor's principal value of largest size. A coupling is the size of eQVzz/h, for the isotope's tabulated quadrupole moment Q (Stone, IAEA, INDC(NDS)-0833, 2021). A site's number counts its element's sites in the structure's order."], "caution": "Some of these results are doubtful; see the notes after them.", "values": {"sites": {"Ru": {"Vzz_1e21_V_per_m2": -5.2, "asymmetry": 0.35, "isotope": "101Ru", "quadrupole_coupling_size_MHz": 57.8, "highest_NQR_line_MHz": 16.9}, "Rh": {"Vzz_1e21_V_per_m2": 6.75, "asymmetry": 0.71}, "Al1": {"Vzz_1e21_V_per_m2": -2.69, "asymmetry": 0.33, "Vzz_axis": "along c", "isotope": "27Al", "quadrupole_coupling_size_MHz": 9.52, "highest_NQR_line_MHz": 2.8}, "Al2": {"Vzz_1e21_V_per_m2": 3.92, "asymmetry": 0.53, "Vzz_axis": "along b", "isotope": "27Al", "quadrupole_coupling_size_MHz": 13.9, "highest_NQR_line_MHz": 3.97}, "Al3": {"Vzz_1e21_V_per_m2": 1.62, "asymmetry": 0.32, "Vzz_axis": "at 42° to its shortest bond (to Rh)", "isotope": "27Al", "quadrupole_coupling_size_MHz": 5.73, "highest_NQR_line_MHz": 1.68}}}, "structure": {"cell": {"a": 4.071, "b": 7.325, "c": 10.861}, "sites": [["Ru", "2a", 0, 0, 0], ["Rh", "4i", 0, 0, 0.3011], ["Al", "4h", 0, 0.1859, 0.5], ["Al", "4j", 0.5, 0, 0.1404], ["Al", "8l", 0, 0.2802, 0.1599]], "relaxed_in": "r²SCAN", "starting_structure": "a calculated one from the Alexandria database"}, "ground_state": {"method": "r²SCAN", "program": "dft", "energy_above_hull_meV_per_atom": 70, "magnetic_order": "none"}, "notes_on_the_results": {"notes": ["By Löwdin's projections, Al1's p orbital along the axis of Vzz holds 0.81 electrons, and the two across it 0.70 each on average; Al2's p orbital along the axis of Vzz holds 0.54 electrons, and the two across it 0.75 each on average; Al3's p orbital along the axis of Vzz holds 0.66 electrons, and the two across it 0.76 each on average. These counts move charge from anions to cations, so they compare only between sites with like neighbours, and to about 0.03 electron. In our tests such counts followed large changes of a gradient, but not always those of about 10%.", "At Ru and Rh, a coarser mesh of k-points may change the gradient by up to a quarter, or by 0.04 × 10²¹ V/m² where it is small."]}, "run_times": {"this_property": ["r²SCAN single point with electric field gradients (11 atoms, 1,296 k-points): 10 s on 16 vCPUs (Intel Xeon).", "r²SCAN single point with electric field gradients (11 atoms, 540 k-points): 23 s on 4 vCPUs (Intel Xeon).", "r²SCAN single point (11 atoms, 540 k-points): 34 s on 4 vCPUs (Intel Xeon).", "Together these used 6.5 vCPU-minutes."]}}